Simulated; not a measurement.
{"material": "WB on AlSb(110)", "family": "metallic compounds on III–V and II–VI semiconductors", "design": {"semiconductor": "AlSb", "face": "(110)", "contact": "WB"}, "name": "WB on AlSb(110)", "semiconductor": "AlSb", "semiconductor_face": "(110)", "contact": "WB", "contact_structure": "relaxed from COD 9008954", "contact_space_group": "I4_1/amd", "spin": "none, so any magnetic order is left out", "terminating_element": null, "segregated_element": null, "method": "Periodic cells of alternating semiconductor and contact, each with two interfaces and its own orientation of the contact, which takes the strain. The learned potential PET-MAD chose each cell's endings and arrangement. Our DFT code then relaxed all but the semiconductor's middle in r²SCAN (PAW, 480 eV). A barrier joins r²SCAN's Fermi level to the bulk's HSE06 band edges through the electrostatic potential in that middle, with spin–orbit coupling in the valence edge. It and the interface energy are means of the cell's two interfaces. The interface energy is against the bulk semiconductor and the strained contact, whose strain energy is the learned potential's, at the chemical potentials given, which are in the middle of any range that is left free, and against the pure element for any added atoms. That with no reservoir has each cell at the potentials that favour it least, of those that the two crystals allow. A relaxation has settled once its forces are under 0.12 eV/Å and the next step promises under 0.03 eV, or once they are under 0.35 eV/Å and two steps have gained under 0.03 eV.", "check_against_measurements": {"summary": "This method failed its comparison with measurements on such contacts. Against 47 published barriers of cleanly laid contacts on III–V crystals, nearly all pure metals and two on an antimony-covered face, it was 0.30 eV off (root mean square), and 0.19 eV too low on average. The difference between two contacts on one crystal was 0.22 eV off, which is worse than the 0.17 eV of predicting none, though the difference between two semiconductors under one metal did beat that. These compounds, the ordered alloys and interface energies are unchecked. So these values are this method's, and aren't known to be a real contact's.", "properties": {}}, "notes": ["with one cell, the barrier is that of the arrangement found, and another search could give a different one", "every interface is clean and at 0 K; the search lets the outer 3 to 4 Å of each crystal mix, which for a reactive metal can take up most or all of the contact, as that may be only 11 Å thick", "the search is short and can miss the lowest arrangement, and the barriers have no image lowering or band bending", "the k-mesh is shifted to leave out the zone's centre, so states at a band's very edge aren't sampled; a negative barrier means that the Fermi level lies in the band, and its size is rough", "VASP supplied the band edges' small steps from the k-mesh to the true extrema, and the spin–orbit shift"], "electron_barrier_eV": 0.69, "hole_barrier_eV": 0.88, "hse06_band_gap_eV": 1.57, "interface_energy_J_per_m2": 1.68, "interface_energy_with_no_reservoir_J_per_m2": 1.79, "values_are": "means over the cells", "cells_without_a_result": 0, "barrier_standard_error_eV": 0.14, "barrier_standard_error_is": "from the 0.14 eV by which such a contact's cells usually scatter", "chemical_potentials_against_the_elements_eV": {"Al": -0.27, "Sb": -0.27, "W": -0.38, "B": -0.38}, "cells": [{"contact_face": "(001)", "contact_strains_percent": [4.8, -1.2], "area_angstrom2": 81.0, "formula": "Al46B80Sb42W80", "electron_barrier_eV": 0.69, "hole_barrier_eV": 0.88, "interface_energy_J_per_m2": 1.68, "k_mesh": [4, 2, 1], "largest_force_eV_per_angstrom": 0.064, "relaxation_settled": true, "thickest_mixed_layer_angstrom": 0.0, "contact_atoms": 160, "contact_atoms_over_3.6_angstrom_from_the_semiconductors": 128, "structure_from_the_learned_potential": {"lattice_angstrom": [[0.0, 6.18, 0.0], [-13.11, 0.0, 0.0], [-5.441, -1.558, 51.575]], "species": ["W", "W", "W", "W", "W", "W", "W", "W", "B", "B", "B", "B", "B", "B", "B", "B", "B", "B", "B", "B", "B", "B", "B", "B", "W", "W", "W", "W", "W", "W", "W", "W", "Al", "Al", "Al", "Al", "Al", "Sb", "Sb", "Sb", "Al", "Sb", "Sb", "Sb", "Al", "Al", "Sb", "Al", "Sb", "Al", "Sb", "Al", "Sb", "Sb", "Sb", "Al", "Al", "Al", "Al", "Al", "Al", "Sb", "Sb", "Sb", "Al", "Al", "Al", "Sb", "Sb", "Sb", "Al", "Al", "Al", "Sb", "Sb", "Sb", "Al", "Al", "Al", "Sb", "Sb", "Sb", "Al", "Al", "Al", "Sb", "Sb", "Sb", "Al", "Al", "Al", "Sb", "Sb", "Sb", "Al", "Al", "Al", "Sb", "Sb", "Sb", "Al", "Sb", "Al", "Sb", "Al", "Sb", "Al", "Al", "Sb", "Sb", "Sb", "Al", "Sb", "Sb", "Sb", "Al", "Al", "Al", "Al", "Al", "W", "W", "W", "W", "W", "W", "W", "W", "B", "B", "B", "B", "B", "B", "B", "B", "B", "B", "B", "B", "B", "B", "B", "B", "W", "W", "W", "W", "W", "W", "W", "W", "W", "W", "W", "W", "W", "W", "W", "W", "B", "B", "B", "B", "B", "B", "B", "B", "B", "B", "B", "B", "B", "B", "B", "B", "W", "W", "W", "W", "W", "W", "W", "W", "W", "W", "W", "W", "W", "W", "W", "W", "B", "B", "B", "B", "B", "B", "B", "B", "B", "B", "B", "B", "B", "B", "B", "B", "W", "W", "W", "W", "W", "W", "W", "W", "W", "W", "W", "W", "W", "W", "W", "W", "B", "B", "B", "B", "B", "B", "B", "B", "B", "B", "B", "B", "B", "B", "B", "B", "W", "W", "W", "W", "W", "W", "W", "W"], "cartesian_positions_angstrom": [[-11.034, 5.022, -18.684], [-1.166, 5.017, -18.658], [-11.002, 1.933, -18.658], [-1.188, 1.933, -18.649], [-7.704, 5.018, -18.64], [-4.471, 5.018, -18.634], [-4.458, 1.931, -18.612], [-7.727, 1.93, -18.613], [-9.368, 0.381, -17.968], [-9.373, 3.479, -17.965], [-12.655, 0.39, -17.962], [-12.653, 3.473, -17.957], [-2.819, 0.381, -17.942], [-2.816, 3.476, -17.935], [-6.094, 0.388, -17.903], [-6.098, 3.467, -17.897], [-9.378, 5.02, -17.009], [-2.807, 5.016, -16.974], [-12.649, 1.929, -16.952], [-6.099, 5.016, -16.93], [-9.373, 1.93, -16.932], [-12.654, 5.024, -16.925], [-2.816, 1.928, -16.915], [-6.103, 1.927, -16.888], [-11.01, 0.368, -16.275], [-11.021, 3.498, -16.269], [-1.181, 0.377, -16.248], [-1.154, 3.473, -16.23], [-4.441, 0.36, -16.199], [-7.758, 0.354, -16.198], [-4.442, 3.487, -16.184], [-7.781, 3.49, -16.185], [-12.554, 1.92, -14.612], [-9.509, 1.93, -14.596], [-6.115, 1.952, -14.561], [-2.752, 1.95, -14.56], [-12.68, 5.037, -14.517], [-9.44, 5.02, -14.313], [-2.75, 5.01, -14.3], [-6.027, 5.02, -14.284], [-13.052, 6.061, -12.154], [-10.962, 1.723, -12.111], [-2.16, 1.51, -11.961], [-6.538, 1.519, -11.939], [-4.344, 6.119, -11.922], [-8.834, 0.076, -11.885], [-13.098, 4.681, -9.842], [-2.139, 3.104, -9.826], [-4.352, 4.57, -9.801], [-10.952, 3.131, -9.821], [-8.755, 4.629, -9.798], [-6.562, 3.113, -9.806], [-10.928, 1.55, -7.666], [-2.175, 1.547, -7.656], [-6.555, 1.539, -7.653], [-4.361, 6.184, -7.643], [0.001, 6.189, -7.634], [-8.747, 6.196, -7.621], [-10.925, 3.09, -5.463], [-6.555, 3.09, -5.463], [-2.185, 3.09, -5.463], [-13.11, 4.635, -5.463], [-8.74, 4.635, -5.463], [-4.37, 4.635, -5.463], [-8.74, 0.0, -3.278], [-4.37, 0.0, -3.278], [-13.11, 0.0, -3.278], [-10.925, 1.545, -3.278], [-6.555, 1.545, -3.278], [-2.185, 1.545, -3.278], [-6.555, 3.09, -1.092], [-2.185, 3.09, -1.092], [-10.925, 3.09, -1.092], [-8.74, 4.635, -1.092], [-4.37, 4.635, -1.092], [0.0, 4.635, -1.092], [-4.37, 0.0, 1.092], [-13.11, 0.0, 1.092], [-8.74, 0.0, 1.092], [-6.555, 1.545, 1.092], [-2.185, 1.545, 1.092], [-10.925, 1.545, 1.092], [-2.185, 3.09, 3.278], [-10.925, 3.09, 3.278], [-6.555, 3.09, 3.278], [-4.37, 4.635, 3.278], [0.0, 4.635, 3.278], [-8.74, 4.635, 3.278], [-13.11, 0.0, 5.463], [-8.74, 0.0, 5.463], [-4.37, 0.0, 5.463], [-2.185, 1.545, 5.463], [-10.925, 1.545, 5.463], [-6.555, 1.545, 5.463], [-10.934, 3.104, 7.621], [-2.187, 3.096, 7.635], [-6.547, 3.092, 7.642], [-8.742, 4.627, 7.652], [-4.361, 4.636, 7.655], [-0.004, 4.637, 7.666], [-8.749, 0.024, 9.8], [-10.944, 1.537, 9.801], [-0.029, 0.037, 9.819], [-6.538, 1.478, 9.8], [-4.326, 6.189, 9.825], [-2.174, 1.585, 9.844], [-11.013, 3.173, 11.88], [-6.535, 3.035, 11.914], [-8.723, 4.613, 11.935], [-4.341, 4.588, 11.957], [-0.037, 4.804, 12.108], [-2.124, 2.966, 12.154], [-8.196, 1.915, 14.283], [-4.913, 1.898, 14.298], [-11.608, 1.913, 14.308], [-1.741, 1.928, 14.516], [-4.918, 5.025, 14.56], [-8.286, 5.026, 14.56], [-11.678, 5.005, 14.594], [-1.61, 4.996, 14.61], [-9.949, 0.389, 16.188], [-6.613, 0.385, 16.187], [-9.925, 3.432, 16.198], [-6.608, 3.439, 16.199], [-3.324, 0.37, 16.236], [-3.348, 3.456, 16.248], [-0.079, 0.395, 16.27], [-0.066, 3.445, 16.275], [-8.272, 5.004, 16.89], [-4.985, 5.006, 16.918], [-1.713, 1.92, 16.927], [-11.543, 5.007, 16.933], [-1.707, 5.006, 16.95], [-8.267, 1.912, 16.934], [-4.976, 1.912, 16.975], [-11.549, 1.916, 17.011], [-8.266, 0.363, 17.9], [-8.262, 3.464, 17.904], [-4.983, 0.37, 17.937], [-4.986, 3.459, 17.943], [-1.711, 0.369, 17.958], [-1.713, 3.465, 17.961], [-11.542, 0.372, 17.966], [-11.537, 3.46, 17.968], [-9.893, 5.004, 18.617], [-6.629, 5.005, 18.617], [-6.637, 1.911, 18.638], [-9.876, 1.911, 18.644], [-3.354, 5.006, 18.654], [-0.065, 5.007, 18.661], [-3.336, 1.911, 18.663], [-0.092, 1.915, 18.688], [-11.532, 3.461, 20.415], [-8.261, 3.463, 20.4], [-4.995, 3.461, 20.407], [-1.714, 3.464, 20.424], [-11.532, 0.37, 20.414], [-8.261, 0.367, 20.4], [-4.994, 0.37, 20.408], [-1.713, 0.367, 20.424], [-0.068, 1.915, 21.098], [-9.896, 1.914, 21.084], [-6.63, 1.914, 21.082], [-3.355, 1.915, 21.093], [-0.066, 5.005, 21.093], [-9.898, 5.005, 21.079], [-6.627, 5.005, 21.078], [-3.358, 5.005, 21.092], [-11.535, 1.915, 22.145], [-8.26, 1.915, 22.134], [-4.989, 1.915, 22.14], [-1.708, 1.916, 22.152], [-11.534, 5.006, 22.144], [-8.26, 5.005, 22.136], [-4.989, 5.005, 22.14], [-1.709, 5.006, 22.154], [-0.065, 3.462, 22.824], [-9.894, 3.461, 22.818], [-6.627, 3.461, 22.817], [-3.354, 3.461, 22.824], [-0.065, 0.369, 22.824], [-9.894, 0.369, 22.818], [-6.627, 0.369, 22.817], [-3.354, 0.37, 22.824], [-1.705, 1.916, 24.589], [-11.534, 1.916, 24.588], [-8.26, 1.916, 24.587], [-4.987, 1.916, 24.589], [-1.705, 5.006, 24.59], [-11.534, 5.006, 24.588], [-8.26, 5.006, 24.588], [-4.987, 5.006, 24.589], [-0.065, 0.371, 25.269], [-9.899, 0.371, 25.269], [-6.625, 0.371, 25.27], [-3.347, 0.371, 25.27], [-0.065, 3.461, 25.27], [-9.899, 3.461, 25.269], [-6.625, 3.461, 25.27], [-3.347, 3.461, 25.27], [-0.064, 1.916, 26.307], [-9.9, 1.915, 26.307], [-6.625, 1.916, 26.308], [-3.345, 1.916, 26.308], [-0.064, 5.006, 26.307], [-9.9, 5.006, 26.307], [-6.625, 5.006, 26.308], [-3.345, 5.006, 26.308], [-1.702, 0.37, 26.991], [-11.536, 0.369, 26.991], [-8.264, 0.369, 26.991], [-4.986, 0.37, 26.99], [-1.702, 3.46, 26.991], [-11.536, 3.459, 26.992], [-8.264, 3.459, 26.991], [-4.985, 3.46, 26.991], [-0.06, 1.915, 28.761], [-9.904, 1.915, 28.764], [-6.63, 1.916, 28.758], [-3.342, 1.915, 28.756], [-0.059, 5.007, 28.761], [-9.904, 5.007, 28.764], [-6.631, 5.006, 28.758], [-3.342, 5.007, 28.756], [-1.702, 0.371, 29.432], [-11.538, 0.37, 29.441], [-8.267, 0.371, 29.438], [-4.987, 0.371, 29.424], [-1.702, 3.461, 29.432], [-11.538, 3.461, 29.443], [-8.267, 3.461, 29.438], [-4.986, 3.461, 29.426], [-0.059, 0.371, 30.497], [-9.899, 0.371, 30.499], [-6.63, 0.372, 30.487], [-3.338, 0.372, 30.484], [-0.057, 3.461, 30.492], [-9.902, 3.461, 30.495], [-6.627, 3.461, 30.486], [-3.34, 3.462, 30.48], [-1.694, 1.916, 31.164], [-11.534, 1.912, 31.179], [-8.268, 1.916, 31.173], [-4.986, 1.914, 31.157], [-1.694, 5.008, 31.164], [-11.534, 5.01, 31.18], [-8.268, 5.007, 31.174], [-4.987, 5.011, 31.157]]}, "structure_relaxed_in_r2scan": {"lattice_angstrom": [[0.0, 6.18, 0.0], [-13.11, 0.0, 0.0], [-5.417, -1.538, 51.531]], "species": ["W", "W", "W", "W", "W", "W", "W", "W", "B", "B", "B", "B", "B", "B", "B", "B", "B", "B", "B", "B", "B", "B", "B", "B", "W", "W", "W", "W", "W", "W", "W", "W", "Al", "Al", "Al", "Al", "Al", "Sb", "Sb", "Sb", "Al", "Sb", "Sb", "Sb", "Al", "Al", "Sb", "Al", "Sb", "Al", "Sb", "Al", "Sb", "Sb", "Sb", "Al", "Al", "Al", "Al", "Al", "Al", "Sb", "Sb", "Sb", "Al", "Al", "Al", "Sb", "Sb", "Sb", "Al", "Al", "Al", "Sb", "Sb", "Sb", "Al", "Al", "Al", "Sb", "Sb", "Sb", "Al", "Al", "Al", "Sb", "Sb", "Sb", "Al", "Al", "Al", "Sb", "Sb", "Sb", "Al", "Al", "Al", "Sb", "Sb", "Sb", "Al", "Sb", "Al", "Sb", "Al", "Sb", "Al", "Al", "Sb", "Sb", "Sb", "Al", "Sb", "Sb", "Sb", "Al", "Al", "Al", "Al", "Al", "W", "W", "W", "W", "W", "W", "W", "W", "B", "B", "B", "B", "B", "B", "B", "B", "B", "B", "B", "B", "B", "B", "B", "B", "W", "W", "W", "W", "W", "W", "W", "W", "W", "W", "W", "W", "W", "W", "W", "W", "B", "B", "B", "B", "B", "B", "B", "B", "B", "B", "B", "B", "B", "B", "B", "B", "W", "W", "W", "W", "W", "W", "W", "W", "W", "W", "W", "W", "W", "W", "W", "W", "B", "B", "B", "B", "B", "B", "B", "B", "B", "B", "B", "B", "B", "B", "B", "B", "W", "W", "W", "W", "W", "W", "W", "W", "W", "W", "W", "W", "W", "W", "W", "W", "B", "B", "B", "B", "B", "B", "B", "B", "B", "B", "B", "B", "B", "B", "B", "B", "W", "W", "W", "W", "W", "W", "W", "W"], "cartesian_positions_angstrom": [[-11.058, 4.989, -18.663], [-1.222, 4.993, -18.633], [-11.046, 1.896, -18.637], [-1.219, 1.896, -18.622], [-7.76, 4.995, -18.621], [-4.502, 4.991, -18.598], [-4.503, 1.909, -18.57], [-7.773, 1.896, -18.59], [-9.408, 0.354, -17.942], [-9.412, 3.442, -17.949], [-12.692, 0.354, -17.938], [-12.691, 3.448, -17.947], [-2.857, 0.36, -17.907], [-2.852, 3.443, -17.905], [-6.134, 0.363, -17.882], [-6.142, 3.443, -17.872], [-9.425, 4.986, -16.978], [-2.84, 4.99, -16.927], [-12.682, 1.897, -16.938], [-6.143, 4.992, -16.905], [-9.415, 1.897, -16.913], [-12.692, 4.993, -16.908], [-2.854, 1.902, -16.879], [-6.148, 1.908, -16.853], [-11.048, 0.342, -16.267], [-11.064, 3.462, -16.276], [-1.207, 0.359, -16.229], [-1.176, 3.432, -16.233], [-4.487, 0.349, -16.175], [-7.784, 0.341, -16.175], [-4.476, 3.463, -16.145], [-7.83, 3.453, -16.178], [-12.588, 1.896, -14.626], [-9.549, 1.917, -14.598], [-6.163, 1.972, -14.536], [-2.768, 1.94, -14.547], [-12.69, 4.965, -14.525], [-9.512, 4.983, -14.318], [-2.7, 4.937, -14.258], [-6.059, 5.002, -14.233], [-13.054, 6.034, -12.193], [-10.894, 1.687, -12.128], [-2.164, 1.506, -11.966], [-6.494, 1.574, -11.917], [-4.351, 6.125, -11.975], [-8.733, 0.069, -11.912], [-13.075, 4.679, -9.857], [-2.138, 3.11, -9.84], [-4.326, 4.612, -9.8], [-10.906, 3.131, -9.844], [-8.714, 4.64, -9.804], [-6.513, 3.134, -9.78], [-10.916, 1.558, -7.667], [-2.152, 1.558, -7.656], [-6.541, 1.542, -7.64], [-4.339, 6.197, -7.642], [0.019, 6.181, -7.646], [-8.734, 6.2, -7.629], [-10.925, 3.09, -5.463], [-6.555, 3.09, -5.463], [-2.185, 3.09, -5.463], [-13.11, 4.635, -5.463], [-8.74, 4.635, -5.463], [-4.37, 4.635, -5.463], [-8.74, 0.0, -3.278], [-4.37, 0.0, -3.278], [-13.11, 0.0, -3.278], [-10.925, 1.545, -3.278], [-6.555, 1.545, -3.278], [-2.185, 1.545, -3.278], [-6.555, 3.09, -1.092], [-2.185, 3.09, -1.092], [-10.925, 3.09, -1.092], [-8.74, 4.635, -1.092], [-4.37, 4.635, -1.092], [0.0, 4.635, -1.092], [-4.37, 0.0, 1.092], [-13.11, 0.0, 1.092], [-8.74, 0.0, 1.092], [-6.555, 1.545, 1.092], [-2.185, 1.545, 1.092], [-10.925, 1.545, 1.092], [-2.185, 3.09, 3.278], [-10.925, 3.09, 3.278], [-6.555, 3.09, 3.278], [-4.37, 4.635, 3.278], [0.0, 4.635, 3.278], [-8.74, 4.635, 3.278], [-13.11, 0.0, 5.463], [-8.74, 0.0, 5.463], [-4.37, 0.0, 5.463], [-2.185, 1.545, 5.463], [-10.925, 1.545, 5.463], [-6.555, 1.545, 5.463], [-10.912, 3.109, 7.632], [-2.158, 3.09, 7.649], [-6.517, 3.106, 7.645], [-8.718, 4.633, 7.644], [-4.33, 4.648, 7.659], [0.017, 4.649, 7.671], [-8.684, 0.043, 9.787], [-10.885, 1.551, 9.811], [0.033, 0.041, 9.85], [-6.496, 1.522, 9.805], [-4.308, 6.198, 9.847], [-2.136, 1.59, 9.863], [-10.895, 3.163, 11.921], [-6.513, 3.036, 11.981], [-8.654, 4.666, 11.929], [-4.326, 4.597, 11.976], [0.053, 4.781, 12.139], [-2.105, 2.942, 12.202], [-8.206, 1.918, 14.247], [-4.847, 1.853, 14.272], [-11.66, 1.898, 14.33], [-1.729, 1.88, 14.538], [-4.919, 5.034, 14.561], [-8.308, 5.067, 14.549], [-11.7, 5.012, 14.61], [-1.624, 4.992, 14.639], [-9.977, 0.368, 16.191], [-6.624, 0.378, 16.16], [-9.93, 3.437, 16.187], [-6.632, 3.444, 16.188], [-3.325, 0.347, 16.247], [-3.355, 3.454, 16.243], [-0.103, 0.377, 16.29], [-0.086, 3.437, 16.279], [-8.295, 5.004, 16.867], [-5.001, 4.998, 16.894], [-1.729, 1.908, 16.922], [-11.562, 4.992, 16.926], [-1.719, 4.993, 16.953], [-8.291, 1.907, 16.919], [-4.987, 1.906, 16.942], [-11.572, 1.9, 16.991], [-8.289, 0.358, 17.886], [-8.281, 3.458, 17.896], [-4.999, 0.358, 17.919], [-5.003, 3.455, 17.922], [-1.728, 0.363, 17.961], [-1.729, 3.45, 17.953], [-11.56, 0.358, 17.963], [-11.554, 3.449, 17.957], [-9.922, 4.992, 18.603], [-6.65, 5.004, 18.584], [-6.649, 1.908, 18.613], [-9.906, 1.91, 18.635], [-3.365, 4.992, 18.637], [-0.081, 4.991, 18.651], [-3.367, 1.908, 18.647], [-0.094, 1.906, 18.677], [-11.554, 3.45, 20.391], [-8.274, 3.455, 20.362], [-5.01, 3.453, 20.37], [-1.727, 3.451, 20.396], [-11.552, 0.361, 20.391], [-8.276, 0.362, 20.365], [-5.006, 0.361, 20.373], [-1.726, 0.359, 20.397], [-0.081, 1.905, 21.096], [-9.911, 1.907, 21.073], [-6.642, 1.906, 21.067], [-3.371, 1.907, 21.081], [-0.082, 4.997, 21.084], [-9.908, 4.997, 21.062], [-6.642, 4.999, 21.058], [-3.374, 4.996, 21.075], [-11.552, 1.907, 22.14], [-8.275, 1.907, 22.12], [-5.004, 1.907, 22.125], [-1.725, 1.906, 22.143], [-11.552, 4.996, 22.138], [-8.275, 4.999, 22.122], [-5.004, 4.997, 22.126], [-1.724, 4.997, 22.144], [-0.079, 3.454, 22.813], [-9.907, 3.452, 22.8], [-6.642, 3.451, 22.796], [-3.372, 3.453, 22.806], [-0.077, 0.36, 22.814], [-9.91, 0.362, 22.8], [-6.641, 0.363, 22.799], [-3.373, 0.362, 22.809], [-1.724, 1.907, 24.584], [-11.549, 1.908, 24.583], [-8.277, 1.907, 24.576], [-5.001, 1.908, 24.579], [-1.727, 4.997, 24.579], [-11.546, 4.996, 24.58], [-8.276, 4.998, 24.576], [-5.004, 4.997, 24.576], [-0.079, 0.362, 25.244], [-9.912, 0.363, 25.244], [-6.641, 0.362, 25.242], [-3.364, 0.364, 25.245], [-0.08, 3.452, 25.244], [-9.911, 3.452, 25.246], [-6.641, 3.453, 25.242], [-3.363, 3.452, 25.244], [-0.077, 1.908, 26.302], [-9.915, 1.908, 26.302], [-6.641, 1.908, 26.299], [-3.361, 1.909, 26.302], [-0.078, 4.997, 26.301], [-9.914, 4.997, 26.304], [-6.642, 4.997, 26.302], [-3.36, 4.997, 26.304], [-1.716, 0.363, 26.968], [-11.551, 0.363, 26.97], [-8.279, 0.364, 26.968], [-5.004, 0.362, 26.967], [-1.717, 3.452, 26.964], [-11.553, 3.453, 26.969], [-8.275, 3.452, 26.965], [-5.003, 3.453, 26.962], [-0.073, 1.908, 28.745], [-9.917, 1.909, 28.748], [-6.646, 1.907, 28.738], [-3.356, 1.906, 28.732], [-0.073, 4.999, 28.745], [-9.915, 4.997, 28.749], [-6.651, 4.999, 28.74], [-3.353, 4.999, 28.731], [-1.717, 0.363, 29.408], [-11.549, 0.364, 29.424], [-8.279, 0.363, 29.42], [-5.0, 0.361, 29.402], [-1.716, 3.452, 29.406], [-11.55, 3.454, 29.426], [-8.279, 3.452, 29.42], [-5.002, 3.453, 29.402], [-0.07, 0.362, 30.484], [-9.915, 0.366, 30.488], [-6.647, 0.361, 30.471], [-3.355, 0.364, 30.462], [-0.073, 3.455, 30.472], [-9.914, 3.452, 30.478], [-6.644, 3.454, 30.464], [-3.354, 3.45, 30.45], [-1.712, 1.907, 31.154], [-11.55, 1.909, 31.181], [-8.276, 1.908, 31.171], [-5.002, 1.905, 31.148], [-1.718, 4.997, 31.155], [-11.544, 5.001, 31.183], [-8.284, 4.999, 31.176], [-4.998, 4.997, 31.149]]}}], "notes_on_the_results": {"notes": ["the search could add or remove atoms at the chemical potentials given, as if from a reservoir, and the interface energy includes what that gained; had the two crystals been their only source, with pure elements left over, the same cells would give 1.79 J/m², or less if those elements reacted in turn"]}, "run_times": ["structure search with the learned potential PET-MAD, 2 runs (123 to 248 atoms): 992 to 1,267 s each on 16 vCPUs (AMD EPYC).", "r²SCAN relaxation in our DFT code (248 atoms): 266 s on 60 vCPUs (Intel Xeon).", "r²SCAN single point in our DFT code (248 atoms): 500 s on 60 vCPUs (AMD EPYC)."]}